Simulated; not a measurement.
{"formula": "SrLa2SnC", "space_group": "P4/mmm", "property": "Mössbauer parameters", "of": {"nucleus": "119Sn"}, "method": {"name": "r²SCAN", "program": "dft", "known_error": "In our tests its isomer shifts missed 27 measured ones by 0.12 mm/s on average, and its splittings were typically a quarter off, and too large for tin(II)."}, "notes": ["The parameters are for atoms at rest. Velocities are for the γ ray of 23.87 keV. The splitting has the sign of eQVzz, for the excited level's tabulated quadrupole moment Q of −132 mb (Stone, IAEA, INDC(NDS)-0833, 2021).", "The isomer shift is against CaSnO₃ or SnO₂, from the density at the nucleus by a straight line that is fitted to the measured shifts of 27 sites. How well it ranks similar crystals hasn't been tested.", "Spin–orbit coupling is left out, which can move the gradients at and beside Sn. In our tests it moved some heavy elements' by next to nothing, and Bi's in Bi₂Se₃ by over half."], "values": {"sites": {"Sn": {"isomer_shift_mm_per_s": 1.79, "quadrupole_splitting_mm_per_s": -0.34, "Vzz_1e21_V_per_m2": 4.13, "asymmetry": 0, "Vzz_axis": "along c"}}}, "structure": {"cell": {"a": 5.209, "c": 5.345}, "sites": [["Sr", "1a", 0, 0, 0], ["La", "2e", 0, 0.5, 0.5], ["Sn", "1c", 0.5, 0.5, 0], ["C", "1b", 0, 0, 0.5]], "relaxed_in": "r²SCAN", "starting_structure": "a calculated one from the Alexandria database"}, "ground_state": {"method": "r²SCAN", "program": "dft", "energy_above_hull_meV_per_atom": 80, "magnetic_order": "none"}, "notes_on_the_results": {"notes": ["By Löwdin's projections, Sn's valence shell holds 1.40 s and 3.25 p electrons, of which the p orbital along the axis of Vzz holds 1.04 electrons, and the two across it 1.11 each on average. These counts move charge from anions to cations, so they compare only between sites with like neighbours, and to about 0.03 electron. In our tests an imbalance of under 0.2 electron followed the gradient poorly. In a few test crystals an s electron was worth about +3.6 mm/s of shift, and a p electron −0.4."]}, "run_times": {"this_property": ["r²SCAN single point with electric field gradients, 2 runs (5 atoms): 18 s (1,296 k-points) and 28 s (2,662 k-points) on 4 vCPUs (AMD EPYC).", "r²SCAN single point (5 atoms, 588 k-points): 10 s on 4 vCPUs (Intel Xeon).", "Together these used 3.7 vCPU-minutes."]}}